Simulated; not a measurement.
{"formula": "CrGeSe4", "space_group": "C2/m", "property": "relaxed structure and formation energy", "method": {"name": "r²SCAN+rVV10", "program": "dft", "known_error": "On layered crystals in our tests, it missed measured formation enthalpies by 0.08 eV per atom and volumes by 1.9% on average. Its competing phases and elements may have used any of our builds. Put on one zero, their energies agreed within 0.13 meV per atom in nine of ten, but about one magnetic run in fifty ended in another state."}, "notes": ["A learned potential took the relaxation's first steps, and DFT finished it. No distortion of lower symmetry was looked for, except any that an order of spins or orbitals brings, so the crystal may be unstable against one.", "The hull is built from a list of measured and predicted phases of these elements, in the same method. Most of those were relaxed by a learned potential and then loosely by DFT, which in a few left the potential's cell as it was.", "In our tests the cohesive energies of 22 transition metals missed by 0.4 eV per atom on average, and a compound carries its elements' errors in proportion.", "The states at the Fermi level are averaged over about 0.1 eV.", "A label such as Se1 counts that element's sites, in the structure's order.", "Our list of phases has no other structure of this formula, so none was compared.", "Without a U, r²SCAN+rVV10 can turn an insulating sulfide or selenide with moments into a metal, as r²SCAN did GaV₄S₈ in our tests, though most such metals had no gap in HSE06 either.", "r²SCAN+rVV10 can give a metal moments that are too large, or that the real one lacks, and can choose the wrong order."], "values": {"formation_energy_eV_per_atom": -0.408, "energy_above_hull_meV_per_atom": 90, "cohesive_energy_eV_per_atom": 3.51, "band_gap_eV": 0.0, "states_at_fermi_level_per_eV_per_atom": 0.43, "unenhanced_sommerfeld_coefficient_mJ_per_K2_per_mol_of_atoms": 1.02, "density_g_per_cm3": 5.6, "volume_Å3_per_atom": 21.77, "magnetic_order": "antiferromagnetic", "kind_of_order_is_decided_in_this_method": true, "net_moment_μB_per_formula_unit": 0.0, "dimensions_of_bonding": 2, "is_polar": false, "nearest_neighbours_Å": {"Cr–Se": 2.49, "Ge–Se": 2.54}, "neighbours": {"Cr": "6 Se (2 at 2.49 and 4 at 2.50 Å) [CrSe₆ octahedron]", "Ge": "6 Se (2 at 2.54 and 4 at 2.56 Å) [GeSe₆ octahedron, angles 86 to 94°]", "Se1": "1 Cr at 2.49 Å and 2 Ge at 2.56 Å", "Se2": "2 Cr at 2.50 Å and 1 Ge at 2.54 Å"}, "shortest_distances_of_other_pairs_Å": {"Cr–Cr": 3.48, "Ge–Ge": 3.48, "Cr–Ge": 3.63}, "lowest_mixture_of_other_formulas": [{"formula": "GeSe2", "space_group": "I-42d", "share_of_atoms": 0.5, "formation_energy_eV_per_atom": -0.301, "structure_is_from": "the Materials Project"}, {"formula": "Cr2Se3", "space_group": "R-3", "share_of_atoms": 0.417, "formation_energy_eV_per_atom": -0.834, "structure_is_from": "the Materials Project"}, {"formula": "Se", "share_of_atoms": 0.083}], "energy_above_that_mixture_meV_per_atom": 90}, "structure": {"cell": {"a": 12.011, "b": 3.482, "c": 6.366, "beta": 101.13}, "sites": [["Cr", "2a", 0, 0, 0], ["Ge", "2d", 0, 0.5, 0.5], ["Se", "4i", 0.124, 0, 0.3617], ["Se", "4i", 0.3782, 0, 0.126]], "relaxed_in": "r²SCAN+rVV10", "before_relaxation": {"source": "a calculated one from the Alexandria database", "space_group": "C2/m", "cell": {"a": 12.351, "b": 3.49, "c": 6.459, "beta": 98.8}, "sites": [["Cr", "2a", 0, 0, 0], ["Ge", "2d", 0, 0.5, 0.5], ["Se", "4i", 0.1204, 0, 0.3455], ["Se", "4i", 0.3823, 0, 0.1319]]}}, "notes_on_the_results": {"notes": ["Through its 6 Se, Cr shares edges with 2 Cr and 4 Ge. Through its 6 Se, Ge shares edges with 4 Cr and 2 Ge.", "The strongest bonds, judged by their lengths, form layers, and the shortest contact between those is Se–Se at 3.63 Å.", "The formation energy is relative to antiferromagnetic bcc Cr, diamond Ge and trigonal Se."]}, "run_times": {"relaxation_and_ground_state": ["The learned potential PET-OMat, first guess at the structure, which DFT may not use (6 atoms): 13 s on 4 vCPUs (AMD EPYC).", "r²SCAN+rVV10 single point, 3 runs (6 atoms): from 9 s (270 k-points, light settings) to 16 s (80 k-points, spin-polarised) on 4 vCPUs (Intel Xeon), summing to 38 s.", "r²SCAN+rVV10 single point, 10 runs (spin-polarised, light settings): from 5 s (6 atoms, 270 k-points) to 18 s (24 atoms, 72 k-points) on 16 vCPUs, summing to 88 s.", "r²SCAN+rVV10 relaxation, 7 runs (spin-polarised): from 17 s (6 atoms, 324 k-points, 6 steps) to 69 s (12 atoms, 384 k-points, 4 steps) on 16 vCPUs, summing to 3.9 min.", "r²SCAN+rVV10 single point with band energies (12 atoms, 384 k-points, bands at 262 k-points, spin-polarised): 33 s on 16 vCPUs (AMD EPYC).", "Together these used 98 vCPU-minutes."]}}